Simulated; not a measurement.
{"series": "The ions of MS3, in the gas", "what_changes": "the central atom, M", "about": "These values are gathered from the members' own records, and the series may have further members that aren't given here. A pair of members is compared in the methods that have both. The methods disagree on it if two put it in opposite orders, each by more than any stated margin, and it's otherwise too close to tell if one is within that margin. Signs are counted likewise. A percentage is null where the mean size is within the margin. Agreement between methods doesn't show that they're right.", "quantities": [{"quantity": "the vertical ionisation energy, in eV", "methods_and_checks": ["Single points in PySCF, in a triple-zeta basis with diffuse functions (quadruple zeta for CCSD(T)), on ωB97X-D3(BJ) structures, with a shared spin–orbit shift and, unless the value is vertical, zero-point energy. A member may never have been made. The check that follows covers only the members that are marked as within it. On 24 measured vertical ionisation energies of transition metals' compounds (d⁰ and d¹⁰ halides and oxides, metallocenes and two carbonyls), ωB97M-V is off by a mean of 0.22 eV (2.3%), which passes the limit of 5% that was set beforehand, as do its trends."], "members": [{"member": "CrS3", "note": "In ωB97M-V, CrS3⁺ at the neutral's structure is a mixture of spins (⟨S²⟩ is 2.37, against 0.75 for a pure doublet), and no energy is corrected for that. In ωB97M-V, CrS3 is a mixture of spins (⟨S²⟩ is 1.62, against 0.00 for a pure singlet), and no energy is corrected for that.", "ωB97M-V": 9.3, "PBE0-D3(BJ)": 9.33, "r²SCAN-D4": 9.23, "B2GP-PLYP-D3(BJ)": 9.82}, {"member": "MoS3", "note": "In the reference determinant of CCSD(T), MoS3⁺ at the neutral's structure is a mixture of spins (⟨S²⟩ is 0.90, against 0.75 for a pure doublet), which makes CCSD(T) and B2GP-PLYP-D3(BJ) less sure.", "ωB97M-V": 8.91, "PBE0-D3(BJ)": 8.81, "r²SCAN-D4": 8.76, "B2GP-PLYP-D3(BJ)": 9.32, "CCSD(T)": 8.87}, {"member": "WS3", "note": "In the reference determinant of B2GP-PLYP-D3(BJ), WS3⁺ at the neutral's structure is a mixture of spins (⟨S²⟩ is 1.02, against 0.75 for a pure doublet), which makes B2GP-PLYP-D3(BJ) less sure.", "ωB97M-V": 8.93, "PBE0-D3(BJ)": 8.83, "r²SCAN-D4": 8.76, "B2GP-PLYP-D3(BJ)": 9.05, "CCSD(T)": 8.9}, {"member": "ReS3", "note": "In ωB97M-V, ReS3⁺ at the neutral's structure is a mixture of spins (⟨S²⟩ is 1.12, against 0.00 for a pure singlet), and no energy is corrected for that. In the reference determinant of B2GP-PLYP-D3(BJ), ReS3 is a mixture of spins (⟨S²⟩ is 0.91, against 0.75 for a pure doublet), which makes B2GP-PLYP-D3(BJ) less sure.", "ωB97M-V": 9.4, "PBE0-D3(BJ)": 9.31, "r²SCAN-D4": 9.27, "B2GP-PLYP-D3(BJ)": 9.58, "CCSD(T)": 9.4}, {"member": "RuS3", "note": "In the reference determinant of CCSD(T), RuS3⁺ at the neutral's structure is a mixture of spins (⟨S²⟩ is 1.29, against 0.75 for a pure doublet), which makes CCSD(T) and B2GP-PLYP-D3(BJ) less sure.", "ωB97M-V": 9.51, "PBE0-D3(BJ)": 9.37, "r²SCAN-D4": 9.27, "B2GP-PLYP-D3(BJ)": 9.66, "CCSD(T)": 9.58}, {"member": "OsS3", "ωB97M-V": 9.66, "PBE0-D3(BJ)": 9.55, "r²SCAN-D4": 9.48, "B2GP-PLYP-D3(BJ)": 9.74, "CCSD(T)": 9.63}, {"member": "IrS3", "note": "ωB97M-V is 0.44 eV from CCSD(T) for this value, so the main value is unsure. The double hybrid lies 0.81 eV outside the other functionals' range for this value. Either side may be wrong, as where one determinant describes a species badly. Its own record has more doubts.", "ωB97M-V": 8.81, "PBE0-D3(BJ)": 8.83, "r²SCAN-D4": 8.7, "B2GP-PLYP-D3(BJ)": 7.9, "CCSD(T)": 8.38}], "agreement": {"margin": 0.05, "all methods": {"on_each_member's_sign": {"agree": 7, "disagree": 0}, "on_each_pair's_order": {"agree": 13, "disagree": 3, "too_close_to_tell": 5}}, "PBE0-D3(BJ) against ωB97M-V": {"on_each_member's_sign": {"agree": 7, "disagree": 0}, "on_each_pair's_order": {"agree": 16, "disagree": 0, "too_close_to_tell": 5}, "mean_difference": -0.07, "mean_absolute_difference_as_percent_of_the_mean_size": 0.9, "mean_absolute_difference_in_changes_between_members_as_percent_of_their_mean_size": 18.5}, "r²SCAN-D4 against ωB97M-V": {"on_each_member's_sign": {"agree": 7, "disagree": 0}, "on_each_pair's_order": {"agree": 17, "disagree": 0, "too_close_to_tell": 4}, "mean_difference": -0.15, "mean_absolute_difference_as_percent_of_the_mean_size": 1.6, "mean_absolute_difference_in_changes_between_members_as_percent_of_their_mean_size": 16.4}, "B2GP-PLYP-D3(BJ) against ωB97M-V": {"on_each_member's_sign": {"agree": 7, "disagree": 0}, "on_each_pair's_order": {"agree": 17, "disagree": 3, "too_close_to_tell": 1}, "mean_difference": 0.0786, "mean_absolute_difference_as_percent_of_the_mean_size": 3.7, "mean_absolute_difference_in_changes_between_members_as_percent_of_their_mean_size": 118.7}, "CCSD(T) against ωB97M-V": {"on_each_member's_sign": {"agree": 6, "disagree": 0}, "on_each_pair's_order": {"agree": 13, "disagree": 0, "too_close_to_tell": 2}, "mean_difference": -0.0767, "mean_absolute_difference_as_percent_of_the_mean_size": 1.1, "mean_absolute_difference_in_changes_between_members_as_percent_of_their_mean_size": 40.2}}}, {"quantity": "the adiabatic ionisation energy, in eV", "methods_and_checks": ["Single points in PySCF, in a triple-zeta basis with diffuse functions (quadruple zeta for CCSD(T)), on ωB97X-D3(BJ) structures, with a shared spin–orbit shift and, unless the value is vertical, zero-point energy. A member may never have been made. Each ion has the lowest form that any start reached. Other isomers weren't searched for, and may lie lower. The check that follows covers only the members that are marked as within it. On 23 measured adiabatic ionisation energies of transition metals' compounds (small oxides, carbonyls, Cp compounds and three monofluorides), ωB97M-V is off by a mean of 0.22 eV (2.9%), which passes the limit of 5% that was set beforehand, as do its trends."], "members": [{"member": "CrS3", "note": "CrS3⁺ has 1 new S–S contact at a bonding distance (1.95 Å). So this value isn't comparable with an intact ion's. ωB97M-V is 0.91 eV from CCSD(T) for this value, so the main value is unsure. CCSD(T) is unsure, since its triples move it by 0.97 eV for this value. Its own record has more doubts.", "ωB97M-V": 7.08, "PBE0-D3(BJ)": 7.27, "r²SCAN-D4": 7.98, "B2GP-PLYP-D3(BJ)": 7.8, "CCSD(T)": 7.99}, {"member": "MoS3", "note": "MoS3⁺ has 1 new S–S contact at a bonding distance (2.01 Å). So this value isn't comparable with an intact ion's. ωB97M-V is 0.48 eV from CCSD(T) for this value, so the main value is unsure. The double hybrid lies 0.89 eV outside the other functionals' range for this value. Either side may be wrong, as where one determinant describes a species badly. Its own record has more doubts.", "ωB97M-V": 8.31, "PBE0-D3(BJ)": 8.35, "r²SCAN-D4": 8.56, "B2GP-PLYP-D3(BJ)": 9.44, "CCSD(T)": 8.79}, {"member": "WS3", "note": "In the reference determinant of B2GP-PLYP-D3(BJ), WS3⁺ is a mixture of spins (⟨S²⟩ is 0.97, against 0.75 for a pure doublet), which makes B2GP-PLYP-D3(BJ) less sure.", "ωB97M-V": 8.79, "PBE0-D3(BJ)": 8.68, "r²SCAN-D4": 8.63, "B2GP-PLYP-D3(BJ)": 8.84, "CCSD(T)": 8.77}, {"member": "ReS3", "note": "In the reference determinant of B2GP-PLYP-D3(BJ), ReS3 is a mixture of spins (⟨S²⟩ is 0.91, against 0.75 for a pure doublet), which makes B2GP-PLYP-D3(BJ) less sure.", "ωB97M-V": 9.24, "PBE0-D3(BJ)": 9.17, "r²SCAN-D4": 9.16, "B2GP-PLYP-D3(BJ)": 8.69, "CCSD(T)": 9.0}, {"member": "RuS3", "note": "RuS3⁺ has 1 new S–S contact at a bonding distance (1.94 Å). So this value isn't comparable with an intact ion's. ωB97M-V is 0.86 eV from CCSD(T) for this value, so the main value is unsure. CCSD(T) is unsure, since its triples move it by 0.77 eV for this value. Its own record has more doubts.", "ωB97M-V": 7.96, "PBE0-D3(BJ)": 8.13, "r²SCAN-D4": 8.55, "B2GP-PLYP-D3(BJ)": 9.33, "CCSD(T)": 8.83}, {"member": "OsS3", "note": "In the reference determinant of B2GP-PLYP-D3(BJ), OsS3⁺ is a mixture of spins (⟨S²⟩ is 1.02, against 0.75 for a pure doublet), which makes B2GP-PLYP-D3(BJ) less sure.", "ωB97M-V": 9.44, "PBE0-D3(BJ)": 9.3, "r²SCAN-D4": 9.2, "B2GP-PLYP-D3(BJ)": 9.61, "CCSD(T)": 9.36}, {"member": "IrS3", "note": "The double hybrid lies 0.73 eV outside the other functionals' range for this value. Either side may be wrong, as where one determinant describes a species badly. In ωB97M-V, IrS3 is a mixture of spins (⟨S²⟩ is 0.99, against 0.75 for a pure doublet), and no energy is corrected for that.", "ωB97M-V": 8.7, "PBE0-D3(BJ)": 8.77, "r²SCAN-D4": 8.7, "B2GP-PLYP-D3(BJ)": 7.98, "CCSD(T)": 8.43}], "agreement": {"margin": 0.05, "all methods": {"on_each_member's_sign": {"agree": 7, "disagree": 0}, "on_each_pair's_order": {"agree": 11, "disagree": 8, "too_close_to_tell": 2}}, "PBE0-D3(BJ) against ωB97M-V": {"on_each_member's_sign": {"agree": 7, "disagree": 0}, "on_each_pair's_order": {"agree": 20, "disagree": 1}, "mean_difference": 0.0214, "mean_absolute_difference_as_percent_of_the_mean_size": 1.3, "mean_absolute_difference_in_changes_between_members_as_percent_of_their_mean_size": 16.7}, "r²SCAN-D4 against ωB97M-V": {"on_each_member's_sign": {"agree": 7, "disagree": 0}, "on_each_pair's_order": {"agree": 18, "disagree": 1, "too_close_to_tell": 2}, "mean_difference": 0.18, "mean_absolute_difference_as_percent_of_the_mean_size": 3.7, "mean_absolute_difference_in_changes_between_members_as_percent_of_their_mean_size": 51.9}, "B2GP-PLYP-D3(BJ) against ωB97M-V": {"on_each_member's_sign": {"agree": 7, "disagree": 0}, "on_each_pair's_order": {"agree": 14, "disagree": 7}, "mean_difference": 0.31, "mean_absolute_difference_as_percent_of_the_mean_size": 7.9, "mean_absolute_difference_in_changes_between_members_as_percent_of_their_mean_size": 101.8}, "CCSD(T) against ωB97M-V": {"on_each_member's_sign": {"agree": 7, "disagree": 0}, "on_each_pair's_order": {"agree": 16, "disagree": 3, "too_close_to_tell": 2}, "mean_difference": 0.236, "mean_absolute_difference_as_percent_of_the_mean_size": 4.8, "mean_absolute_difference_in_changes_between_members_as_percent_of_their_mean_size": 62.5}}}, {"quantity": "the adiabatic electron affinity, in eV", "methods_and_checks": ["Single points in PySCF, in a triple-zeta basis with diffuse functions (quadruple zeta for CCSD(T)), on ωB97X-D3(BJ) structures, with a shared spin–orbit shift and, unless the value is vertical, zero-point energy. A member may never have been made. Each ion has the lowest form that any start reached. Other isomers weren't searched for, and may lie lower. The check that follows covers only the members that are marked as within it. On 36 measured adiabatic electron affinities of transition metals' compounds (mostly oxides and carbonyls, with only two halides), ωB97M-V is off by a mean of 0.20 eV (9.8%), which passes the limit of 12% that was set beforehand, as do its trends."], "members": [{"member": "CrS3", "note": "In ωB97M-V, CrS3 is a mixture of spins (⟨S²⟩ is 1.62, against 0.00 for a pure singlet), and no energy is corrected for that. In ωB97M-V, CrS3⁻ is a mixture of spins (⟨S²⟩ is 1.29, against 0.75 for a pure doublet), and no energy is corrected for that.", "ωB97M-V": 3.66, "PBE0-D3(BJ)": 3.6, "r²SCAN-D4": 3.61, "B2GP-PLYP-D3(BJ)": 3.48, "CCSD(T)": 3.68}, {"member": "MoS3", "note": "In the reference determinant of B2GP-PLYP-D3(BJ), MoS3⁻ is a mixture of spins (⟨S²⟩ is 0.91, against 0.75 for a pure doublet), which makes B2GP-PLYP-D3(BJ) less sure.", "ωB97M-V": 3.67, "PBE0-D3(BJ)": 3.56, "r²SCAN-D4": 3.5, "B2GP-PLYP-D3(BJ)": 3.1, "CCSD(T)": 3.47}, {"member": "WS3", "ωB97M-V": 3.81, "PBE0-D3(BJ)": 3.67, "r²SCAN-D4": 3.66, "B2GP-PLYP-D3(BJ)": 3.37, "CCSD(T)": 3.6}, {"member": "ReS3", "note": "In the reference determinant of B2GP-PLYP-D3(BJ), ReS3 is a mixture of spins (⟨S²⟩ is 0.91, against 0.75 for a pure doublet), which makes B2GP-PLYP-D3(BJ) less sure.", "ωB97M-V": 3.5, "PBE0-D3(BJ)": 3.31, "r²SCAN-D4": 3.22, "B2GP-PLYP-D3(BJ)": 3.45, "CCSD(T)": 3.43}, {"member": "RuS3", "note": "The double hybrid lies 0.70 eV outside the other functionals' range for this value. Either side may be wrong, as where one determinant describes a species badly. In B2GP-PLYP-D3(BJ) the adiabatic affinity is above the vertical detachment energy, by up to 0.14 eV in electronic energy, which a method's own lowest structures and states couldn't give. These are single points on ωB97X-D3(BJ)'s, so at least one of the two values is poor there. Its own record has more doubts.", "ωB97M-V": 3.12, "PBE0-D3(BJ)": 3.13, "r²SCAN-D4": 3.06, "B2GP-PLYP-D3(BJ)": 2.35, "CCSD(T)": 2.87}, {"member": "OsS3", "ωB97M-V": 2.71, "PBE0-D3(BJ)": 2.72, "r²SCAN-D4": 2.67, "B2GP-PLYP-D3(BJ)": 2.38, "CCSD(T)": 2.56}, {"member": "IrS3", "note": "In ωB97M-V, IrS3 is a mixture of spins (⟨S²⟩ is 0.99, against 0.75 for a pure doublet), and no energy is corrected for that.", "ωB97M-V": 3.33, "PBE0-D3(BJ)": 3.26, "r²SCAN-D4": 3.16, "B2GP-PLYP-D3(BJ)": 3.44, "CCSD(T)": 3.2}], "agreement": {"margin": 0.05, "all methods": {"on_each_member's_sign": {"agree": 7, "disagree": 0}, "on_each_pair's_order": {"agree": 11, "disagree": 5, "too_close_to_tell": 5}}, "PBE0-D3(BJ) against ωB97M-V": {"on_each_member's_sign": {"agree": 7, "disagree": 0}, "on_each_pair's_order": {"agree": 19, "disagree": 0, "too_close_to_tell": 2}, "mean_difference": -0.0786, "mean_absolute_difference_as_percent_of_the_mean_size": 2.5, "mean_absolute_difference_in_changes_between_members_as_percent_of_their_mean_size": 20.1}, "r²SCAN-D4 against ωB97M-V": {"on_each_member's_sign": {"agree": 7, "disagree": 0}, "on_each_pair's_order": {"agree": 19, "disagree": 0, "too_close_to_tell": 2}, "mean_difference": -0.131, "mean_absolute_difference_as_percent_of_the_mean_size": 3.9, "mean_absolute_difference_in_changes_between_members_as_percent_of_their_mean_size": 22.6}, "B2GP-PLYP-D3(BJ) against ωB97M-V": {"on_each_member's_sign": {"agree": 7, "disagree": 0}, "on_each_pair's_order": {"agree": 11, "disagree": 5, "too_close_to_tell": 5}, "mean_difference": -0.319, "mean_absolute_difference_as_percent_of_the_mean_size": 10.3, "mean_absolute_difference_in_changes_between_members_as_percent_of_their_mean_size": 83.3}, "CCSD(T) against ωB97M-V": {"on_each_member's_sign": {"agree": 7, "disagree": 0}, "on_each_pair's_order": {"agree": 18, "disagree": 1, "too_close_to_tell": 2}, "mean_difference": -0.141, "mean_absolute_difference_as_percent_of_the_mean_size": 4.3, "mean_absolute_difference_in_changes_between_members_as_percent_of_their_mean_size": 24.5}}}, {"quantity": "the peak of the total cross section for ionisation by electrons, in Å²", "methods_and_checks": ["The binary-encounter-Bethe (BEB) model, on PySCF's Hartree–Fock orbitals with its threshold moved to DFT's ionisation energy, or on G₀W₀'s levels from ωB97X-D3(BJ). Both have core potentials beyond Ne. On 1 measured peak cross section of a transition metal's compound, BEB on Hartree–Fock's levels is off by 0.30 Å² (2.0%), but that is too few to judge."], "members": [{"member": "CrS3", "note": "In ωB97M-V, CrS3 is a mixture of spins (⟨S²⟩ is 1.62, against 0.00 for a pure singlet), and no energy is corrected for that.", "BEB on Hartree–Fock's levels": 12.6, "BEB on G₀W₀'s levels": 14.9}, {"member": "MoS3", "BEB on Hartree–Fock's levels": 15.5, "BEB on G₀W₀'s levels": 17.6}, {"member": "WS3", "BEB on Hartree–Fock's levels": 15.6, "BEB on G₀W₀'s levels": 17.6}, {"member": "ReS3", "note": "In the reference determinant of B2GP-PLYP-D3(BJ), ReS3 is a mixture of spins (⟨S²⟩ is 0.91, against 0.75 for a pure doublet), which makes B2GP-PLYP-D3(BJ) less sure.", "BEB on Hartree–Fock's levels": 14.4, "BEB on G₀W₀'s levels": 16.9}, {"member": "RuS3", "BEB on Hartree–Fock's levels": 14.9, "BEB on G₀W₀'s levels": 16.9}, {"member": "OsS3", "BEB on Hartree–Fock's levels": 15.0, "BEB on G₀W₀'s levels": 17.0}, {"member": "IrS3", "note": "In ωB97M-V, IrS3 is a mixture of spins (⟨S²⟩ is 0.99, against 0.75 for a pure doublet), and no energy is corrected for that.", "BEB on Hartree–Fock's levels": 15.0, "BEB on G₀W₀'s levels": 17.4}], "agreement": {"BEB on G₀W₀'s levels against BEB on Hartree–Fock's levels": {"on_each_member's_sign": {"agree": 7, "disagree": 0}, "on_each_pair's_order": {"agree": 18, "disagree": 0, "too_close_to_tell": 3}, "mean_difference": 2.19, "mean_absolute_difference_as_percent_of_the_mean_size": 14.9, "mean_absolute_difference_in_changes_between_members_as_percent_of_their_mean_size": 23.0}}}, {"quantity": "the mean static electronic polarisability, in Å³", "methods_and_checks": ["ωB97M-V without its VV10 term, in PySCF, with all electrons in x2c-TZVPPall and diffuse functions. The polarisability is the electronic part alone, from the dipole in small static fields. The check that follows covers only the members that are marked as within it. On 16 measured polarisabilities (of hydrides, halides, three metallocenes and OsO4), ωB97M-V is off by a mean of 0.31 Å³ (3.6%), which passes the limit of 6% that was set beforehand, as do its trends."], "members": [{"member": "CrS3", "note": "In ωB97M-V, CrS3 is a mixture of spins (⟨S²⟩ is 1.62, against 0.00 for a pure singlet), and no energy is corrected for that.", "ωB97M-V": 17.0}, {"member": "MoS3", "ωB97M-V": 16.1}, {"member": "WS3", "ωB97M-V": 15.9}, {"member": "ReS3", "note": "In the reference determinant of B2GP-PLYP-D3(BJ), ReS3 is a mixture of spins (⟨S²⟩ is 0.91, against 0.75 for a pure doublet), which makes B2GP-PLYP-D3(BJ) less sure.", "ωB97M-V": 15.8}, {"member": "RuS3", "ωB97M-V": 15.8}, {"member": "OsS3", "ωB97M-V": 15.5}, {"member": "IrS3", "note": "In ωB97M-V, IrS3 is a mixture of spins (⟨S²⟩ is 0.99, against 0.75 for a pure doublet), and no energy is corrected for that.", "ωB97M-V": 16.2}]}]}